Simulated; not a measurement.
{"film": "amorphous In–Zn oxide (In:Zn = 1:2)", "defect": "an oxygen vacancy", "method": "Plane-wave PAW DFT in VASP 6.6.1, with the potentials In_d, Ga_d_GW, Zn, O and H, at 450 eV, in a periodic amorphous cell of about 72 metal atoms, made self-consistent at the one k-point (¼, ¼, ¼). Each run begins with a rough one in PBEsol, which in a charged cell gives a BRMIX warning, as it starts from neutral atoms. Every run is a single point at a structure that r²SCAN relaxed in our DFT code, in a cell that a learned potential had quenched. A defect's structure is a minimum from a search about one site. It needn't be the lowest there, nor its charge the stable one. The cell has one defect for about 100 O, and a uniform background cancels any charge. Its O are matched to the perfect film's by the least movement, which also names any vacant site, and a distance from the defect is from the nearest of that site and its H. r²SCAN and LAK are meta-GGAs, and HSE06 is a screened hybrid. A hyperfine coupling, as ESR or ENDOR sees it, is between the cell's one unpaired electron and a nucleus, with the atoms at rest, scalar relativity and no spin–orbit coupling. It has an isotropic (Fermi contact) part and a dipolar one, and its principal values include both. The core's polarisation is included for O, and left out for the metals. The nuclear g-factors are 5.586 for ¹H, −0.758 for ¹⁷O, 1.231 for ¹¹⁵In, 1.344 for ⁶⁹Ga and 0.350 for ⁶⁷Zn, from PySCF's table. An atom's spin is that within its own sphere, so the atoms' spins add up to less than one, and H's small sphere holds only about 37% of a neutral H atom's. The spread is the share of the atoms over which the spin lies, by the participation ratio of their spins' sizes. The pattern's standard deviation is that in field of all the ESR lines together, resolved splittings included, from the couplings of all the cell's In, Ga and H, taken as those isotopes, over all directions, at a g of 2 and in a much greater field. It isn't one line's width, and where one nucleus gives most of it, ESR may see separate lines. In, Ga and Zn count as bonded to O within 2.65, 2.35 and 2.5 Å, and to H within 2.45, 2.2 and 2.25, and H to O within 1.3.", "film's_making": "The film is modelled by 7 cubic, periodic and stoichiometric cells of 156 atoms, with no surface and no hydrogen of their own. A learned potential cooled each from a melt, at 10 K/ps from 1,900 to 700 K, at no pressure. 1 more of this film's cells was dropped for beginning to crystallise. r²SCAN relaxed the cells to zero pressure, though a cube keeps a shear stress of about 1 GPa, and aged them: it put a vacancy (neutral, and +2) or a proton at each O, or a hydride beside each metal atom, relaxed, undid that and relaxed again, and kept any form that was over 0.04 eV lower with no O–O or metal–metal bond. A wider search can still find lower ones. A sputtered or ALD film isn't made so, and its structure may differ.", "known_errors": "Such a form is almost never the stable one, and many sites have none. Of about 2,100, 99% lay over the mean of the two neighbouring charges in HSE06, and a neutral H atom by 1.7 to 3.2 eV. In eight small radicals in r²SCAN, each element's largest principal values were on average within 3% of those of PySCF with all electrons. In another, whose spin lies in a p orbital of O, r²SCAN's isotropic part there was 50% too large, and HSE06's 4%. At a Zn with spin in its d shell, the core's term that is left out can exceed the isotropic coupling. In six defects' cells in r²SCAN, four k-points moved the largest isotropic coupling by at most 3%, though in three the gap closed, so a larger cell, which wasn't tried, might not hold the electron so. LAK's and HSE06's values are at r²SCAN's structure, and would differ at their own. No second code has repeated a film.", "lab_check": "Against the largest principal values at ten nuclei, of interstitial Zn in ZnSe, H in CaF₂, muonium in MgO and the radicals ZnH, GaO and InO, HSE06's median miss was 5%, with eight within 30%, which passes our bars of 15% and three quarters. r²SCAN's was 5%, and LAK's 6%. But the only Ga and In among them, in GaO and InO, were 46 and 68% too small in HSE06, 30 and 44% in r²SCAN, and 10 and 12% in LAK. We found no measured coupling of a vacancy, or in a film.", "series": "Hyperfine couplings: oxygen vacancies in amorphous In–Zn oxide (In:Zn = 1:2)", "cell": {"name": "cell 1, site 154", "atoms_with_no_defect": "In24 Zn48 O84", "side_Å": 12.46, "film's_density_g/cm³": 6.17}, "charge": "+1", "metals_about_the_vacant_site_in_the_perfect_film": "In2Zn2", "atoms_within_4_Å_of_the_defect_or_described_below,_by_their_numbers_in_this_cell,_xyz_in_Å": "the vacant site: 0.00 0.00 0.00; In 14: -0.94 1.08 -1.44; Zn 66: 1.59 -1.17 -0.58; In 4: 1.28 1.30 1.25; O 114: 0.86 -2.18 0.83; O 92: -2.51 0.89 -0.07; O 85: 2.86 -0.09 0.37; Zn 38: -1.00 -2.63 0.82; O 95: 0.58 0.24 2.96; O 99: 0.54 0.93 -2.90; O 139: 1.63 2.57 -0.62; O 84: -0.18 2.85 1.43; O 115: -1.78 -0.52 -2.67; O 72: 1.73 -1.50 -2.43; Zn 45: -3.33 -0.61 0.88; Zn 24: -2.21 2.51 1.08; Zn 33: 0.04 -0.94 -3.40; O 113: -2.73 -2.33 0.10; O 126: -1.22 -1.97 2.74; Zn 65: -1.61 0.00 3.28; In 15: 0.90 -1.95 2.97; O 125: -1.23 3.16 -1.60; Zn 54: -2.50 -2.16 -1.88; In 22: -4.55 1.57 -1.02; In 10: -0.68 3.45 3.42", "about_this_form": ["In r²SCAN this form's highest filled level lies over the conduction edge or within 0.6 eV of it, so in a larger cell the band may take its electrons."], "electrons": "one more than O²⁻, OH⁻, H⁻ and H₂ need", "spin's_spread": {"r²SCAN": 0.142, "LAK": 0.113, "HSE06": 0.1}, "atom_with_the_most_spin_in_its_sphere": {"r²SCAN": "In 14", "LAK": "In 14", "HSE06": "In 14"}, "nuclei,_which_are_any_H_and_the_atoms_with_the_most_spin_or_contact_density": [{"nucleus": "¹¹⁵In of atom 14", "neighbours": "O at 2.09, 2.09, 2.10 and 2.19 Å; nearest metal Zn at 2.99 Å", "from_the_defect_Å": 2.03, "in_the_perfect_film": "O at 2.09, 2.09, 2.13, 2.13 and 2.18 Å; nearest metal Zn at 2.99 Å", "moved_from_there_Å": 0.1, "spin_in_s,_p_and_d": {"r²SCAN": "0.038 0.035 0.010", "LAK": "0.041 0.043 0.010", "HSE06": "0.048 0.039 0.011"}, "isotropic_coupling_MHz": {"r²SCAN": 1160, "LAK": 1192, "HSE06": 1320}, "principal_values_MHz": {"r²SCAN": [1117, 1120, 1242], "LAK": [1142, 1143, 1291], "HSE06": [1272, 1273, 1416]}}, {"nucleus": "¹¹⁵In of atom 4", "neighbours": "O at 2.13, 2.13, 2.14, 2.27 and 2.29 Å; nearest metal In at 2.98 Å", "from_the_defect_Å": 2.21, "in_the_perfect_film": "O at 2.13, 2.15, 2.16, 2.16, 2.31 and 2.34 Å; nearest metal Zn at 2.99 Å", "moved_from_there_Å": 0.06, "spin_in_s,_p_and_d": {"r²SCAN": "0.030 0.020 0.006", "LAK": "0.031 0.024 0.006", "HSE06": "0.037 0.023 0.007"}, "isotropic_coupling_MHz": {"r²SCAN": 905, "LAK": 858, "HSE06": 1027}, "principal_values_MHz": {"r²SCAN": [879, 879, 958], "LAK": [826, 827, 920], "HSE06": [996, 997, 1089]}}, {"nucleus": "¹⁷O of atom 92", "neighbours_(and_how_many_O_each_metal_has)": "Zn at 1.96 Å (4 O), Zn at 2.01 Å (4 O), In at 2.09 Å (4 O), In at 2.35 Å (5 O)", "from_the_defect_Å": 2.66, "in_the_perfect_film": "Zn at 1.97 Å (4 O), Zn at 2.04 Å (5 O), In at 2.13 Å (5 O), In at 2.20 Å (6 O)", "moved_from_there_Å": 0.23, "spin_in_s,_p_and_d": {"r²SCAN": "0.006 0.034 0.000", "LAK": "0.006 0.042 0.000", "HSE06": "0.006 0.036 0.000"}, "isotropic_coupling_MHz": {"r²SCAN": -50.7, "LAK": -53.2, "HSE06": -56.5}, "principal_values_MHz": {"r²SCAN": [-44.0, -44.3, -63.9], "LAK": [-45.7, -45.8, -68.1], "HSE06": [-49.0, -49.2, -71.2]}}, {"nucleus": "¹⁷O of atom 99", "neighbours_(and_how_many_O_each_metal_has)": "Zn at 1.97 Å (4 O), Zn at 2.00 Å (4 O), Zn at 2.02 Å (5 O), In at 2.09 Å (4 O)", "from_the_defect_Å": 3.1, "in_the_perfect_film": "Zn at 1.95 Å (4 O), Zn at 1.96 Å (4 O), Zn at 2.00 Å (5 O), In at 2.13 Å (5 O)", "moved_from_there_Å": 0.05, "spin_in_s,_p_and_d": {"r²SCAN": "0.004 0.033 0.000", "LAK": "0.005 0.038 0.000", "HSE06": "0.005 0.035 0.000"}, "isotropic_coupling_MHz": {"r²SCAN": -40.1, "LAK": -42.2, "HSE06": -45.0}, "principal_values_MHz": {"r²SCAN": [-33.6, -33.8, -52.8], "LAK": [-35.2, -35.4, -56.0], "HSE06": [-37.8, -37.9, -59.4]}}, {"nucleus": "¹¹⁵In of atom 22", "neighbours": "O at 2.03, 2.13, 2.17, 2.22 and 2.35 Å; nearest metal Zn at 2.85 Å", "from_the_defect_Å": 4.92, "in_the_perfect_film": "O at 2.07, 2.14, 2.15, 2.20, 2.25 and 2.60 Å; nearest metal Zn at 2.83 Å", "moved_from_there_Å": 0.09, "spin_in_s,_p_and_d": {"r²SCAN": "0.004 0.001 0.001", "LAK": "0.003 0.001 0.001", "HSE06": "0.003 0.001 0.001"}, "isotropic_coupling_MHz": {"r²SCAN": 114, "LAK": 86, "HSE06": 95}, "principal_values_MHz": {"r²SCAN": [112, 112, 117], "LAK": [84, 84, 89], "HSE06": [94, 94, 99]}}, {"nucleus": "¹¹⁵In of atom 10", "neighbours": "O at 2.09, 2.13, 2.15, 2.20 and 2.22 Å; nearest metal Zn at 2.95 Å", "from_the_defect_Å": 4.9, "in_the_perfect_film": "O at 2.09, 2.11, 2.15, 2.20 and 2.22 Å; nearest metal Zn at 2.99 Å", "moved_from_there_Å": 0.07, "spin_in_s,_p_and_d": {"r²SCAN": "0.004 0.001 0.000", "LAK": "0.003 0.001 0.000", "HSE06": "0.004 0.001 0.000"}, "isotropic_coupling_MHz": {"r²SCAN": 111, "LAK": 87, "HSE06": 104}, "principal_values_MHz": {"r²SCAN": [109, 110, 113], "LAK": [86, 86, 90], "HSE06": [102, 102, 106]}}], "ESR_pattern's_standard_deviation_mT": {"whole": {"r²SCAN": 153.4, "LAK": 152.1, "HSE06": 173.3}, "without_the_nucleus_that_adds_most": {"r²SCAN": 96.6, "LAK": 90.2, "HSE06": 107.9}}, "run_times": ["r²SCAN single point with spin, and hyperfine couplings, in VASP (155 atoms): 1,696 s on 16 vCPUs (Intel Xeon).", "LAK single point with spin, and hyperfine couplings, in VASP (155 atoms): 2,506 s on 16 vCPUs (AMD EPYC).", "HSE06 single point with spin, and hyperfine couplings, in VASP (155 atoms): 2,637 s on 32 vCPUs (AMD EPYC)."]}